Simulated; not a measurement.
{"formula": "C14H10BrN3", "space_group": "Cc", "property": "refractive index and optical absorption", "method": {"name": "r²SCAN+rVV10 by independent particles, moved to HSE06's gap, without excitons, local fields, phonons or spin–orbit coupling", "program": "dft", "known_error": "In our tests on three crystals of molecules or rare-gas atoms the refractive index was 6 to 9% too high, partly because their relaxed cells are denser than the measured ones."}, "notes": ["Local fields, which are strong in a molecule or a molecular ion, would lower the index most along its bonds, and can halve the birefringence.", "The onsets rest on HSE06's gap, which is too narrow in such crystals, and leave out excitons, which lower a real edge and so take back much of that error, or reverse it. In our two tests, that gap lay 0.3 and 0.4 eV above the measured edge of absorption.", "Coordinates of k are in the reciprocal axes of the conventional cell."], "caution": "The crystal's structure or ground state is in some doubt; see the notes after the results.", "structure": {"cell": {"a": 4.4, "b": 19.758, "c": 14.025, "beta": 91.14}, "sites": [["C", "4a", 0, 0.0047, 0], ["C", "4a", 0.0062, 0.2438, 0.4001], ["C", "4a", 0.1501, 0.0892, 0.1503], ["C", "4a", 0.1667, 0.341, 0.1223], ["C", "4a", 0.1952, 0.273, 0.7566], ["C", "4a", 0.2018, 0.1632, 0.8338], ["C", "4a", 0.2033, 0.0188, 0.5708], ["C", "4a", 0.2716, 0.0247, 0.1473], ["C", "4a", 0.3008, 0.2306, 0.8301], ["C", "4a", 0.3762, 0.4309, 0.5036], ["C", "4a", 0.3888, 0.3188, 0.1926], ["C", "4a", 0.4542, 0.3877, 0.5782], ["C", "4a", 0.4942, 0.2519, 0.1885], ["C", "4a", 0.4974, 0.361, 0.2664], ["H", "4a", 0.0977, 0.3059, 0.066], ["H", "4a", 0.2122, 0.1217, 0.2098], ["H", "4a", 0.2223, 0.4146, 0.447], ["H", "4a", 0.2706, 0.3252, 0.7538], ["H", "4a", 0.2834, 0.1306, 0.8909], ["H", "4a", 0.2678, 0.1152, 0.5135], ["H", "4a", 0.3621, 0.3368, 0.5791], ["H", "4a", 0.4265, 0.0068, 0.2027], ["H", "4a", 0.4128, 0.2194, 0.1311], ["H", "4a", 0.42, 0.4131, 0.2692], ["N", "4a", 0.0474, 0.4005, 0.1294], ["N", "4a", 0.173, 0.2217, 0.457], ["N", "4a", 0.3355, 0.0818, 0.5652], ["Br", "4a", 0.3955, 0.4486, 0.8939]], "relaxed_in": "r²SCAN+rVV10", "starting_structure": "a measured one from the Crystallography Open Database"}, "values": {"refractive_index_at_long_wavelengths": 1.99, "electronic_permittivity": 3.98, "refractive_index_at_589_nm": 2.27, "refractive_index_at_589_nm_by_polarisation": {"at 39° from c": 1.65, "along b": 2.36, "at 40° from a": 2.68}, "birefringence_at_long_wavelengths": 0.668, "birefringence_at_589_nm": 1.034, "abbe_number": null, "onset_of_direct_absorption_at_1_per_μm_eV": 2.56, "onset_above_band_gap_eV": 0.01, "onset_of_direct_absorption_at_10_per_μm_eV": 2.57, "direct_absorption_at_589_nm_per_μm": 0, "efficiency_of_an_ideal_solar_cell_0.5_μm_thick_by_direct_absorption_percent": 9.8}, "ground_state": {"method": "r²SCAN+rVV10", "program": "dft", "energy_above_hull_meV_per_atom": 315, "magnetic_order": "none"}, "notes_on_the_results": {"notes": ["Every transition is moved up by 0.62 eV, which makes the least direct gap 2.56 eV, as in HSE06. That is also its band gap, to within 0.02 eV.", "The transition across r²SCAN+rVV10's least direct gap, at the zone-boundary point k = (0.5, 0.5, −0.5), is allowed: its Kane energy 2|p|²/m is 1.37 eV, as a mean over polarisations. That is summed over the 2 transitions within about 0.03 eV of the lowest.", "Some polarisation reaches 1 per μm at 2.56 eV, and at 2.77 eV all of them do, a spread of 0.21 eV. The first polarisation lies at 26° from a and the last at 26° from c, 89° apart.", "Up to 10 eV, the mean ε₂, smoothed by 0.1 eV, has peaks of 7.2 at 3.1 eV, 2.7 at 4.7 eV, 3.0 at 5.6 eV and 2.8 at 8.8 eV.", "The mean index rises by 0.9131 from 656 to 486 nm, for an Abbe number of 1.4, which doesn't count, since the crystal absorbs at or near those wavelengths.", "Sunlight (AM1.5G) offers 5.6 mA/cm² above the band gap of 2.55 eV, of which a film 500 nm thick on a mirror, with no reflection at its front, absorbs 4.8. With only the radiative loss of a perfect absorber with that gap, a film's efficiency would be 9.8%.", "The remaining notes are on the crystal's structure and ground state.", "In our tests on crystals of molecules, so narrow a gap in r²SCAN+rVV10 was typically 25 to 40% narrower than HSE06's, which may itself be too narrow."]}, "run_times": {"this_property": ["HSE06 single point with band energies (56 atoms, 20 k-points, bands at 3 k-points): 1.8 min on 32 vCPUs (Intel Xeon).", "r²SCAN+rVV10 single point with independent-particle optics (56 atoms, 45 k-points, 231 bands, k·p interpolation between the k-points): 45 s on 16 vCPUs (AMD EPYC).", "r²SCAN+rVV10 single point with independent-particle optics (56 atoms, 45 k-points, 1 k-point for the optics, 74 empty bands): 35 s on 16 vCPUs (AMD EPYC).", "Together these used 77 vCPU-minutes."]}}